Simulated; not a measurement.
{"formula": "Cs5S2F", "space_group": "C2/c", "property": "refractive index and optical absorption", "method": {"name": "r²SCAN+rVV10 by independent particles, moved to HSE06's gap, without excitons, local fields, phonons or spin–orbit coupling", "program": "dft", "known_error": "In our tests on 54 crystals with direct gaps over 1.2 eV, it missed the refractive index measured below the gap by 3% on average, while Abbe numbers were about a quarter too high, and absorption near the edge was often only half the measured."}, "notes": ["The onsets share the error of HSE06's gap. In our tests on 150 semiconductors to which it gave 1 to 4 eV, HSE06 missed the measured gap by 0.3 eV on average, and was up to about 1 eV too narrow in ionic ones.", "The remaining notes are on the crystal's structure and ground state.", "The gap in r²SCAN+rVV10 is typically 20 to 30% too narrow, by our tests."], "structure": {"cell": {"a": 17.999, "b": 8.202, "c": 7.936, "beta": 92.74}, "sites": [["Cs", "4e", 0, 0.0276, 0.25], ["Cs", "8f", 0.091, 0.3529, 0.9631], ["Cs", "8f", 0.2284, 0.0447, 0.2937], ["S", "8f", 0.106, 0.2457, 0.5364], ["F", "4c", 0.25, 0.25, 0]], "relaxed_in": "r²SCAN+rVV10", "starting_structure": "a calculated one from the Alexandria database"}, "values": {"refractive_index_at_long_wavelengths": 1.89, "electronic_permittivity": 3.58, "refractive_index_at_589_nm": 1.97, "refractive_index_at_589_nm_by_polarisation": {"at 19° from a": 1.93, "at 16° from c": 1.98, "along b": 1.99}, "birefringence_at_long_wavelengths": 0.042, "birefringence_at_589_nm": 0.056, "abbe_number": 15, "onset_of_direct_absorption_at_1_per_μm_eV": 3.58, "onset_above_band_gap_eV": 0.31, "onset_of_direct_absorption_at_10_per_μm_eV": 4.09, "direct_absorption_at_589_nm_per_μm": 0, "efficiency_of_an_ideal_solar_cell_0.5_μm_thick_by_direct_absorption_percent": 1.0}, "ground_state": {"method": "r²SCAN+rVV10", "program": "dft", "energy_above_hull_meV_per_atom": 11, "magnetic_order": "none"}, "notes_on_the_results": {"notes": ["Every transition is moved up by 0.53 eV, which makes the least direct gap 3.27 eV, as in HSE06. That is also its band gap.", "The transition across r²SCAN+rVV10's least direct gap, at Γ, is forbidden or nearly so: its Kane energy 2|p|²/m is under 0.01 eV. The first transition at that point whose mean Kane energy is 1 eV or more lies 0.32 eV higher.", "Direct absorption that is under 1 per μm, but can still matter in a thick piece, begins at the least direct gap of 3.27 eV.", "Some polarisation reaches 1 per μm at 3.53 eV, and at 3.62 eV all of them do, a spread of 0.09 eV. The first polarisation lies at 45° from a and the last along a, 44° apart.", "Up to 10 eV, the mean ε₂, smoothed by 0.1 eV, has a peak of 5.4 at 4.9 eV."]}, "run_times": {"this_property": ["HSE06 single point with band energies (16 atoms, 18 k-points, bands at 4 k-points): 15 s on 32 vCPUs (Intel Xeon).", "r²SCAN+rVV10 single point with independent-particle optics (16 atoms, 36 k-points, 163 bands, k·p interpolation between the k-points): 1.7 min on 4 vCPUs (Intel Xeon).", "r²SCAN+rVV10 single point with independent-particle optics (16 atoms, 36 k-points, 1 k-point for the optics, 40 empty bands): 20 s on 16 vCPUs (Intel Xeon).", "Together these used 20 vCPU-minutes."]}}